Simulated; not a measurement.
{"formula": "RhPdCu3", "space_group": "Cm", "property": "relaxed structure and formation energy", "method": {"name": "r²SCAN", "program": "dft", "known_error": "On alloys and other crystals with few anions or none in our tests, it missed measured formation enthalpies by 0.05 eV per atom and volumes by 1.5% on average. Its competing phases and elements may have used any of our builds. Put on one zero, their energies agreed within 0.13 meV per atom in nine of ten, but about one magnetic run in fifty ended in another state."}, "notes": ["A learned potential took the relaxation's first steps, and DFT finished it. No distortion of lower symmetry was looked for, except any that an order of spins or orbitals brings, so the crystal may be unstable against one.", "The hull is built from a list of measured and predicted phases of these elements, in the same method. Most of those were relaxed by a learned potential and then loosely by DFT, which in a few left the potential's cell as it was.", "In our tests the cohesive energies of 22 transition metals missed by 0.4 eV per atom on average, and a compound carries its elements' errors in proportion.", "The states at the Fermi level are averaged over about 0.1 eV.", "A label such as Rh1 counts that element's sites, in the structure's order.", "The formation energy is relative to fcc Rh, fcc Pd (ferromagnetic in r²SCAN, unlike the real metal; the moments lower that metal by about 10 meV per Pd atom) and fcc Cu.", "Our list of phases has no other structure of this formula, so none was compared."], "structure": {"cell": {"a": 13.705, "b": 2.689, "c": 7.167, "beta": 105.29}, "sites": [["Rh", "2a", 0, 0, 0], ["Rh", "2a", 0.4006, 0, 0.7041], ["Pd", "2a", 0.1962, 0, 0.6047], ["Pd", "2a", 0.7981, 0, 0.3782], ["Cu", "2a", 0.1936, 0, 0.085], ["Cu", "2a", 0.4021, 0, 0.1945], ["Cu", "2a", 0.5979, 0, 0.3006], ["Cu", "2a", 0.5974, 0, 0.7972], ["Cu", "2a", 0.7983, 0, 0.9118], ["Cu", "2a", 0.9981, 0, 0.4932]], "relaxed_in": "r²SCAN", "before_relaxation": {"source": "a calculated one from the Alexandria database", "space_group": "Cm", "cell": {"a": 13.869, "b": 2.715, "c": 7.298, "beta": 105.43}, "sites": [["Rh", "2a", 0, 0, 0], ["Rh", "2a", 0.4004, 0, 0.7042], ["Pd", "2a", 0.1961, 0, 0.6041], ["Pd", "2a", 0.7979, 0, 0.3796], ["Cu", "2a", 0.1939, 0, 0.0859], ["Cu", "2a", 0.402, 0, 0.1949], ["Cu", "2a", 0.5978, 0, 0.3004], ["Cu", "2a", 0.5976, 0, 0.7974], ["Cu", "2a", 0.7982, 0, 0.9107], ["Cu", "2a", 0.998, 0, 0.4945]]}}, "values": {"formation_energy_eV_per_atom": -0.013, "energy_above_hull_meV_per_atom": 69, "cohesive_energy_eV_per_atom": 4.26, "band_gap_eV": 0.0, "states_at_fermi_level_per_eV_per_atom": 0.64, "unenhanced_sommerfeld_coefficient_mJ_per_K2_per_mol_of_atoms": 1.51, "density_g_per_cm3": 10.43, "volume_Å3_per_atom": 12.74, "magnetic_order": "none", "dimensions_of_bonding": 3, "is_polar": true, "nearest_neighbours_Å": {"Cu–Cu": 2.52, "Pd–Cu": 2.56, "Rh–Cu": 2.56, "Rh–Rh": 2.58}, "neighbours": {"Rh1": "8 Cu (3 at 2.56, 4 at 2.59 and 1 at 2.67 Å) and 4 Rh (2 at 2.58 and 2 at 2.69 Å) [cuboctahedron]", "Rh2": "4 Rh (2 at 2.58 and 2 at 2.69 Å), 5 Cu (1 at 2.60, 2 at 2.64 and 2 at 2.66 Å) and 3 Pd (1 at 2.70 and 2 at 2.74 Å) [cuboctahedron]", "Pd1": "7 Cu at 2.56 to 2.64 Å, 4 Pd (2 at 2.69 and 2 at 2.75 Å) and 1 Rh at 2.70 Å [cuboctahedron]", "Pd2": "6 Cu (2 at 2.56, 2 at 2.59 and 2 at 2.65 Å), 4 Pd (2 at 2.69 and 2 at 2.75 Å) and 2 Rh at 2.74 Å [cuboctahedron]", "Cu1": "9 Cu at 2.52 to 2.76 Å, 1 Rh at 2.56 Å and 2 Pd at 2.59 Å [cuboctahedron]", "Cu2 and Cu6": "8 Cu at 2.53 to 2.76 Å, 2 Rh at 2.56 to 2.64 Å and 2 Pd at 2.56 to 2.65 Å [cuboctahedron]", "Cu3": "7 Cu at 2.56 to 2.69 Å, 2 Rh at 2.59 Å and 3 Pd (2 at 2.61 and 1 at 2.65 Å) [cuboctahedron]", "Cu4 and Cu5": "7 Cu at 2.52 to 2.69 Å, 2 Pd at 2.56 to 2.64 Å and 3 Rh at 2.59 to 2.67 Å [cuboctahedron]"}, "lowest_mixture_of_other_formulas": [{"formula": "PdCu3", "space_group": "P4/mmm", "share_of_atoms": 0.8, "formation_energy_eV_per_atom": -0.102, "structure_is_from": "the Materials Project"}, {"formula": "Rh", "share_of_atoms": 0.2}], "energy_above_that_mixture_meV_per_atom": 69}, "notes_on_the_results": {"notes": ["No lower state came from starting with parallel or opposed spins. The first, coarse run had moments, which died in the relaxation."]}, "run_times": {"relaxation_and_ground_state": ["The learned potential PET-MAD, first guess at the structure, which DFT may not use (10 atoms): 11 s on 4 vCPUs (Intel Xeon).", "r²SCAN single point, 4 runs (10 atoms): from 35 s (240 k-points, light settings) to 77 s (90 k-points, spin-polarised) on 4 vCPUs (Intel Xeon), summing to 3.5 min.", "r²SCAN single point, 9 runs: from 11 s (10 atoms, 240 k-points, spin-polarised, light settings) to 62 s (20 atoms, 150 k-points, spin-polarised, light settings) on 16 vCPUs, summing to 4.2 min.", "r²SCAN relaxation, 2 runs (10 atoms, 375 k-points, spin-polarised, 5 steps): 78 s to 1.7 min each on 16 vCPUs (Intel Xeon).", "r²SCAN single point with band energies (10 atoms, 400 k-points, bands at 447 k-points): 29 s on 16 vCPUs (AMD EPYC).", "Together these used 2.3 vCPU-hours."]}}